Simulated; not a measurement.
{"material": "amorphous Sb₂₇Ga₁₇Te₅₀Se₆", "nominal_atomic_percent": {"Ga": 17.0, "Sb": 27.0, "Se": 6.0, "Te": 50.0}, "how_its_cells_were_made": "A learned potential (a NEP) cooled 6 melts of about 100 atoms (starting temperature 1200 K) at 0.7 K/ps, under 0.3 GPa, and another, PET-MAD, annealed them. VASP, in r²SCAN+rVV10 without spin, then relaxed each glass's atoms and volume at 0 K. The melts were cooled under a load, which was chosen to bring six trial glasses near their measured densities. So fast a quench leaves more disorder than a real glass has, and the composition may really crystallise or unmix.", "cell": "Number 4 of 6. One cell's values scatter about the glass's.", "atoms_in_the_cell": {"Ga": 17, "Sb": 27, "Se": 6, "Te": 50}, "structure": {"method": "A learned potential's quench, last relaxed in r²SCAN+rVV10 by our DFT code.", "cubic_cell_side_angstrom": 14.926, "positions_angstrom": {"Ga": [[1.11, 8.83, 8.38], [2.25, 10.47, 4.36], [0.28, 3.2, 2.95], [3.65, 14.48, 9.98], [10.06, 1.23, 6.95], [4.13, 11.65, 7.73], [11.2, 3.7, 3.35], [6.2, 0.22, 7.1], [10.81, 13.29, 14.65], [13.89, 2.08, 6.14], [10.02, 2.13, 0.9], [12.08, 13.95, 8.41], [9.96, 7.4, 3.83], [5.91, 12.41, 4.18], [0.24, 1.2, 9.65], [8.03, 4.97, 2.04], [3.07, 10.77, 10.98]], "Sb": [[13.47, 6.26, 11.69], [7.42, 0.3, 13.42], [2.45, 5.12, 14.26], [8.55, 6.31, 10.0], [0.73, 8.89, 13.88], [8.05, 9.1, 14.83], [13.41, 8.64, 5.2], [11.61, 7.89, 13.3], [7.26, 1.71, 10.88], [0.13, 14.2, 3.35], [4.79, 7.64, 8.9], [12.19, 9.91, 1.46], [0.11, 10.33, 1.4], [1.6, 0.95, 14.88], [7.59, 12.52, 12.32], [0.49, 13.69, 13.23], [7.06, 13.81, 2.11], [4.58, 2.72, 11.54], [5.44, 3.82, 5.11], [6.25, 6.75, 14.53], [2.84, 5.3, 8.38], [9.84, 11.13, 5.39], [7.64, 1.31, 3.58], [0.46, 2.44, 12.04], [11.33, 3.38, 9.38], [11.89, 9.47, 9.59], [5.96, 8.52, 4.71]], "Se": [[9.26, 5.04, 4.13], [14.04, 2.93, 8.35], [2.1, 8.6, 10.56], [10.75, 1.35, 3.07], [10.17, 3.56, 6.93], [7.71, 2.76, 1.11]], "Te": [[2.57, 11.66, 13.5], [4.31, 13.72, 5.92], [12.77, 3.49, 12.2], [10.28, 0.68, 9.55], [11.73, 6.63, 9.12], [4.86, 3.53, 14.21], [9.43, 6.01, 0.08], [12.67, 11.17, 4.02], [9.24, 4.08, 11.55], [2.57, 1.37, 8.51], [14.01, 1.73, 1.17], [6.19, 11.15, 14.42], [11.58, 4.26, 0.73], [6.97, 10.86, 6.15], [8.44, 14.45, 5.91], [6.71, 6.74, 6.92], [13.41, 13.02, 0.31], [4.33, 10.75, 2.82], [5.52, 10.56, 9.8], [8.25, 9.18, 2.9], [3.58, 7.78, 14.23], [14.38, 6.45, 14.57], [4.77, 1.52, 3.62], [0.35, 6.45, 7.77], [13.37, 4.28, 4.67], [3.89, 0.1, 12.54], [10.32, 11.9, 8.19], [3.15, 9.4, 6.63], [13.99, 10.4, 7.83], [6.25, 14.1, 9.51], [6.07, 2.75, 7.61], [1.22, 1.49, 4.87], [2.48, 13.9, 1.88], [12.33, 7.34, 2.7], [9.18, 8.52, 11.75], [12.31, 14.9, 5.94], [10.26, 11.82, 12.59], [2.1, 12.49, 9.26], [2.78, 4.68, 5.64], [5.84, 6.15, 11.07], [13.44, 9.79, 12.1], [13.82, 13.94, 10.3], [0.96, 8.4, 3.34], [9.68, 12.74, 2.03], [1.68, 4.77, 11.19], [0.93, 12.41, 5.44], [10.26, 0.75, 13.62], [10.39, 8.45, 6.23], [2.24, 4.72, 2.27], [5.76, 6.13, 2.35]]}}, "density": {"method": "The volume that VASP's r²SCAN+rVV10 gave after the learned potential's quench.", "known_error": "It was about 4% under the measured density in 32 chalcogenide glasses and films.", "g_per_cm3": 5.66}, "thermal_conductivity": {"method": "Calculated by the harmonic theory of Allen and Feldman, in r²SCAN+rVV10 without spin, by our plane-wave PAW DFT code. That relaxed the cell's atoms again at its volume, to 0.003 eV/Å, and found its force constants by perturbation theory, at 420 eV and Γ. They were interpolated to 4×4×4 wavevectors. The long-ranged forces of the Born charges are left out in this cell, where the filled and empty levels at that k-point, which may be a defect's, lie within 0.5 eV, and the levels there are smeared by 0.05 eV. A mode's diffusivity sums its couplings to the others by the heat flux, and we gave that sum's delta function a Gaussian's standard deviation of 0.3 meV, which is four spacings of the lower half of the modes. The modes have Bose–Einstein statistics, and the structure is frozen at every temperature. Anharmonicity, the long free paths of sound waves, any electrons' heat and a film's interfaces are left out.", "known_error": "It usually reads low, and it failed its check on changes. For about 35 chalcogenide glasses and films at room temperature, it gave a median of about 0.75 of the measured value, and 0.6 to 1.15 for eight in ten. Most bulk selenides read about 0.7, as did Ge₂Sb₂Te₅, the best-measured film, while one laboratory's films and two Te-rich glasses mostly read high. It followed the changes among bulk Ge–Ga–Se glasses, but among like tellurides it did worse than assuming none. Other temperatures are unchecked, and many such glasses soften or crystallise below 600 K.", "cautions": ["Some of these results are doubtful; see the notes after them."], "at_300_k_w_per_m_k": 0.162, "along_x_y_and_z_at_300_k_w_per_m_k": [0.179, 0.155, 0.152], "by_temperature_w_per_m_k": {"100 K": 0.152, "150 K": 0.158, "200 K": 0.161, "250 K": 0.162, "300 K": 0.162, "400 K": 0.163, "500 K": 0.163, "600 K": 0.163}, "notes_on_the_results": {"cautions": ["In this cell, some interpolated modes away from Γ are imaginary, and are left out."]}}, "run_times": ["r²SCAN+rVV10 relaxation, perturbation theory and Allen–Feldman sums in our DFT code (100 atoms): 4,942 s on 16 vCPUs (AMD EPYC)."]}